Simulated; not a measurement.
{"formula": "RbAuPSeS2", "space_group": "C2/m", "property": "Mössbauer parameters", "of": {"nucleus": "197Au"}, "method": {"name": "r²SCAN+rVV10", "program": "dft", "known_error": "Those of linear gold(I) were 11 to 38% too small, and those of square-planar gold(III) up to 1.9 mm/s off, most of all where the measured one is near zero."}, "notes": ["Spin–orbit coupling is left out, which can move the gradients at and beside Au. In our tests it moved some heavy elements' by next to nothing, and Bi's in Bi₂Se₃ by over half.", "The remaining notes are on the crystal's structure and ground state.", "The gap in r²SCAN+rVV10 is typically 20 to 30% too narrow, by our tests."], "values": {"sites": {"Au": {"isomer_shift_mm_per_s": null, "quadrupole_splitting_mm_per_s": -5.51, "Vzz_1e21_V_per_m2": -51.8, "asymmetry": 0.12, "Vzz_axis": "towards a neighbouring S"}}}, "structure": {"cell": {"a": 12.237, "b": 6.999, "c": 7.922, "beta": 114.25}, "sites": [["Rb", "4i", 0.2048, 0, 0.7204], ["Au", "4g", 0, 0.2506, 0], ["P", "4i", 0.4709, 0, 0.3447], ["Se", "4i", 0.2799, 0, 0.2034], ["S", "8j", 0.056, 0.2546, 0.315]], "relaxed_in": "r²SCAN+rVV10", "starting_structure": "a calculated one from the Open Quantum Materials Database"}, "ground_state": {"method": "r²SCAN+rVV10", "program": "dft", "energy_above_hull_meV_per_atom": 2, "magnetic_order": "none"}, "notes_on_the_results": {"notes": ["The parameters are for atoms at rest. Velocities are for the γ ray of 77.3 keV. The splitting has the sign of eQVzz, for the ground level's tabulated quadrupole moment Q of +547 mb (Stone, IAEA, INDC(NDS)-0833, 2021).", "At Au the isomer shift comes out as +2.34 mm/s.", "By Löwdin's projections in the DFT code, Au's d orbitals hold 9.69 electrons, and dxy + dx²−y² − (dxz + dyz)/2 − dz² is +0.25, with z along the axis of Vzz. These counts move charge from anions to cations, so they compare only between sites with like neighbours, and to about 0.03 electron. A positive imbalance makes Vzz more positive, but uneven p orbitals, which aren't counted, often outweigh it.", "The isomer shift is against a source in Pt, from the density at the nucleus by a straight line that is fitted to the measured shifts of 12 sites. It misses those by nearly a fifth of their range, so the shift isn't given as a value."]}, "run_times": {"this_property": ["r²SCAN+rVV10 single point with electric field gradients (12 atoms, 135 k-points): 57 s on 4 vCPUs (Intel Xeon).", "r²SCAN+rVV10 single point (12 atoms, 135 k-points): 9 s on 16 vCPUs (AMD EPYC).", "Together these used 6.2 vCPU-minutes."]}}